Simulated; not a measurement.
{"series": "HfO2 with 2 Nd on cation sites and 1 anion vacancy, in a cell of 32 formula units, as a (001) film", "what_changes": "the strain", "about": "These values are gathered from the members' own records, and the series may have further members that aren't given here. A pair of members is compared in the methods that have both. The methods disagree on it if two put it in opposite orders, each by more than any stated margin, and it's otherwise too close to tell if one is within that margin. Signs are counted likewise. A percentage is null where the mean size is within the margin. Agreement between methods doesn't show that they're right.", "quantities": [{"quantity": "the monoclinic (P2₁/c) phase's energy over that of the polar phase in the film's named orientation, in meV per formula unit", "methods_and_checks": ["DFT, from structures that the learned potential PET-MAD proposed. Each semilocal functional has its own relaxations, and any other method is a single point on those of r²SCAN+rVV10. A film is a bulk cell, strained from its own composition's stress-free polar phase. This phase takes its lowest orientation on that plane in r²SCAN+rVV10, while the polar one that it's set against isn't turned. The other methods mostly keep that orientation, which needn't be their lowest. The nearest checks against measurements follow, for r²SCAN+rVV10. The tetragonal phase's energy over the monoclinic's at 0 K, against the heats of that change in hot HfO2 and ZrO2: 28% too high on 2 values (mark 30%); the change is 98% off. This missed our marks. Whether the dopants with which one lab found a high remanent polarisation (Y, La, Sr, Ba, Nd, Sm and Er) favour polar over monoclinic HfO2, at 6.25%, more than those with a low one (Al, Ga, In, Mg, Co and Ni): 42 of 42 pairs go the right way. This met our marks. The order within either group wasn't tested. Which way HfO2's phases move with more Y, Sr, Ba, Mg or Ce, against experiment: 5 of 6 go the right way. This met our marks. The wrong one is Mg's."], "members": [{"member": "-2%", "r²SCAN+rVV10": -11.5, "r²SCAN": -26.0, "PBEsol": -26.0, "LDA": -14.5, "HSE06": -30.2}, {"member": "0%", "r²SCAN+rVV10": -16.2, "r²SCAN": -29.7, "PBEsol": -31.9, "LDA": -21.6, "HSE06": -34.8}, {"member": "2%", "r²SCAN+rVV10": -48.1, "r²SCAN": -65.3, "PBEsol": -65.3, "LDA": -54.5, "HSE06": -66.5}], "agreement": {"margin": 2.0, "all methods": {"on_each_member's_sign": {"agree": 3, "disagree": 0}, "on_each_pair's_order": {"agree": 3, "disagree": 0}}, "r²SCAN against r²SCAN+rVV10": {"on_each_member's_sign": {"agree": 3, "disagree": 0}, "on_each_pair's_order": {"agree": 3, "disagree": 0}, "mean_difference": -15.1, "mean_absolute_difference_as_percent_of_the_mean_size": 59.6, "mean_absolute_difference_in_changes_between_members_as_percent_of_their_mean_size": 10.1}, "PBEsol against r²SCAN+rVV10": {"on_each_member's_sign": {"agree": 3, "disagree": 0}, "on_each_pair's_order": {"agree": 3, "disagree": 0}, "mean_difference": -15.8, "mean_absolute_difference_as_percent_of_the_mean_size": 62.5, "mean_absolute_difference_in_changes_between_members_as_percent_of_their_mean_size": 7.4}, "LDA against r²SCAN+rVV10": {"on_each_member's_sign": {"agree": 3, "disagree": 0}, "on_each_pair's_order": {"agree": 3, "disagree": 0}, "mean_difference": -4.93, "mean_absolute_difference_as_percent_of_the_mean_size": 19.5, "mean_absolute_difference_in_changes_between_members_as_percent_of_their_mean_size": 9.3}, "HSE06 against r²SCAN+rVV10": {"on_each_member's_sign": {"agree": 3, "disagree": 0}, "on_each_pair's_order": {"agree": 3, "disagree": 0}, "mean_difference": -18.6, "mean_absolute_difference_as_percent_of_the_mean_size": 73.5, "mean_absolute_difference_in_changes_between_members_as_percent_of_their_mean_size": 0.8}}}, {"quantity": "the tetragonal (P4₂/nmc) phase's energy over that of the polar phase in the film's named orientation, in meV per formula unit", "methods_and_checks": ["DFT, from structures that the learned potential PET-MAD proposed. Each semilocal functional has its own relaxations, and any other method is a single point on those of r²SCAN+rVV10. A film is a bulk cell, strained from its own composition's stress-free polar phase. This phase takes its lowest orientation on that plane in r²SCAN+rVV10, while the polar one that it's set against isn't turned. The other methods mostly keep that orientation, which needn't be their lowest. The nearest checks against measurements follow, for r²SCAN+rVV10. The tetragonal phase's energy over the monoclinic's at 0 K, against the heats of that change in hot HfO2 and ZrO2: 28% too high on 2 values (mark 30%); the change is 98% off. This missed our marks. Whether the dopants with which one lab found a high remanent polarisation (Y, La, Sr, Ba, Nd, Sm and Er) favour polar over monoclinic HfO2, at 6.25%, more than those with a low one (Al, Ga, In, Mg, Co and Ni): 42 of 42 pairs go the right way. This met our marks. The order within either group wasn't tested. Which way HfO2's phases move with more Y, Sr, Ba, Mg or Ce, against experiment: 5 of 6 go the right way. This met our marks. The wrong one is Mg's."], "members": [{"member": "-2%", "note": "Its own record lists a doubt. The cell that is listed as tetragonal is so only on average. It has distorted with the cell's own period, and only 57% of the Hf and Zr that could have eight bonds keep them. An undistorted tetragonal phase would lie higher.", "r²SCAN+rVV10": 36.3, "r²SCAN": 38.1, "PBEsol": 29.1, "LDA": 19.4, "HSE06": 27.6}, {"member": "0%", "note": "Its own record lists a doubt. The cell that is listed as tetragonal is so only on average. It has distorted with the cell's own period, and only 30% of the Hf and Zr that could have eight bonds keep them. An undistorted tetragonal phase would lie higher.", "r²SCAN+rVV10": 66.0, "r²SCAN": 67.8, "PBEsol": 58.3, "LDA": 53.1, "HSE06": 60.4}, {"member": "2%", "note": "No value, as the tetragonal phase relaxed to a structure nearer to the monoclinic phase."}], "agreement": {"margin": 2.0, "all methods": {"on_each_member's_sign": {"agree": 2, "disagree": 0}, "on_each_pair's_order": {"agree": 1, "disagree": 0}}, "r²SCAN against r²SCAN+rVV10": {"on_each_member's_sign": {"agree": 2, "disagree": 0}, "on_each_pair's_order": {"agree": 1, "disagree": 0}, "mean_difference": 1.8, "mean_absolute_difference_as_percent_of_the_mean_size": 3.5, "mean_absolute_difference_in_changes_between_members_as_percent_of_their_mean_size": 0.0}, "PBEsol against r²SCAN+rVV10": {"on_each_member's_sign": {"agree": 2, "disagree": 0}, "on_each_pair's_order": {"agree": 1, "disagree": 0}, "mean_difference": -7.45, "mean_absolute_difference_as_percent_of_the_mean_size": 14.6, "mean_absolute_difference_in_changes_between_members_as_percent_of_their_mean_size": 1.7}, "LDA against r²SCAN+rVV10": {"on_each_member's_sign": {"agree": 2, "disagree": 0}, "on_each_pair's_order": {"agree": 1, "disagree": 0}, "mean_difference": -14.9, "mean_absolute_difference_as_percent_of_the_mean_size": 29.1, "mean_absolute_difference_in_changes_between_members_as_percent_of_their_mean_size": 13.5}, "HSE06 against r²SCAN+rVV10": {"on_each_member's_sign": {"agree": 2, "disagree": 0}, "on_each_pair's_order": {"agree": 1, "disagree": 0}, "mean_difference": -7.15, "mean_absolute_difference_as_percent_of_the_mean_size": 14.0, "mean_absolute_difference_in_changes_between_members_as_percent_of_their_mean_size": 10.4}}}, {"quantity": "the best-oriented polar phase's energy over that of the polar phase in the film's named orientation, in meV per formula unit", "methods_and_checks": ["DFT, from structures that the learned potential PET-MAD proposed. Each semilocal functional has its own relaxations, and any other method is a single point on those of r²SCAN+rVV10. A film is a bulk cell, strained from its own composition's stress-free polar phase. This phase takes its lowest orientation on that plane in r²SCAN+rVV10, while the polar one that it's set against isn't turned. The other methods mostly keep that orientation, which needn't be their lowest. The nearest checks against measurements follow, for r²SCAN+rVV10. The tetragonal phase's energy over the monoclinic's at 0 K, against the heats of that change in hot HfO2 and ZrO2: 28% too high on 2 values (mark 30%); the change is 98% off. This missed our marks. Whether the dopants with which one lab found a high remanent polarisation (Y, La, Sr, Ba, Nd, Sm and Er) favour polar over monoclinic HfO2, at 6.25%, more than those with a low one (Al, Ga, In, Mg, Co and Ni): 42 of 42 pairs go the right way. This met our marks. The order within either group wasn't tested. Which way HfO2's phases move with more Y, Sr, Ba, Mg or Ce, against experiment: 5 of 6 go the right way. This met our marks. The wrong one is Mg's."], "members": [{"member": "-2%", "r²SCAN+rVV10": -23.6, "r²SCAN": -22.5, "PBEsol": -22.7, "LDA": -24.1, "HSE06": -33.5}, {"member": "0%", "r²SCAN+rVV10": 0.0, "r²SCAN": 0.0, "PBEsol": 0.0, "LDA": 0.0, "HSE06": 0.0}, {"member": "2%", "r²SCAN+rVV10": -15.5, "r²SCAN": -15.4, "PBEsol": -14.3, "LDA": -14.3, "HSE06": -11.7}], "agreement": {"margin": 2.0, "all methods": {"on_each_member's_sign": {"agree": 2, "disagree": 0, "too_close_to_tell": 1}, "on_each_pair's_order": {"agree": 3, "disagree": 0}}, "r²SCAN against r²SCAN+rVV10": {"on_each_member's_sign": {"agree": 2, "disagree": 0, "too_close_to_tell": 1}, "on_each_pair's_order": {"agree": 3, "disagree": 0}, "mean_difference": 0.4, "mean_absolute_difference_as_percent_of_the_mean_size": 3.1, "mean_absolute_difference_in_changes_between_members_as_percent_of_their_mean_size": 4.7}, "PBEsol against r²SCAN+rVV10": {"on_each_member's_sign": {"agree": 2, "disagree": 0, "too_close_to_tell": 1}, "on_each_pair's_order": {"agree": 3, "disagree": 0}, "mean_difference": 0.7, "mean_absolute_difference_as_percent_of_the_mean_size": 5.4, "mean_absolute_difference_in_changes_between_members_as_percent_of_their_mean_size": 5.1}, "LDA against r²SCAN+rVV10": {"on_each_member's_sign": {"agree": 2, "disagree": 0, "too_close_to_tell": 1}, "on_each_pair's_order": {"agree": 3, "disagree": 0}, "mean_difference": 0.233, "mean_absolute_difference_as_percent_of_the_mean_size": 4.3, "mean_absolute_difference_in_changes_between_members_as_percent_of_their_mean_size": 7.2}, "HSE06 against r²SCAN+rVV10": {"on_each_member's_sign": {"agree": 2, "disagree": 0, "too_close_to_tell": 1}, "on_each_pair's_order": {"agree": 3, "disagree": 0}, "mean_difference": -2.03, "mean_absolute_difference_as_percent_of_the_mean_size": 35.0, "mean_absolute_difference_in_changes_between_members_as_percent_of_their_mean_size": 58.1}}}, {"quantity": "the polar phase's gap, in eV", "methods_and_checks": ["DFT, from structures that the learned potential PET-MAD proposed. Each semilocal functional has its own relaxations, and any other method is a single point on those of r²SCAN+rVV10. A film is a bulk cell, strained from its own composition's stress-free polar phase. The gap counts a defect's level. The nearest checks against measurements follow. The HSE06 gap, against a film of Hf0.5Zr0.5O2: 6% too high on 1 value (mark 10%). This met our marks."], "members": [{"member": "-2%", "r²SCAN+rVV10": 3.9, "r²SCAN": 3.95, "PBEsol": 3.42, "LDA": 3.38, "HSE06": 4.97}, {"member": "0%", "r²SCAN+rVV10": 3.86, "r²SCAN": 3.92, "PBEsol": 3.41, "LDA": 3.37, "HSE06": 4.94}, {"member": "2%", "r²SCAN+rVV10": 3.84, "r²SCAN": 3.92, "PBEsol": 3.42, "LDA": 3.36, "HSE06": 4.92}], "agreement": {"margin": 0.03, "all methods": {"on_each_member's_sign": {"agree": 3, "disagree": 0}, "on_each_pair's_order": {"agree": 0, "disagree": 0, "too_close_to_tell": 3}}, "r²SCAN against r²SCAN+rVV10": {"on_each_member's_sign": {"agree": 3, "disagree": 0}, "on_each_pair's_order": {"agree": 0, "disagree": 0, "too_close_to_tell": 3}, "mean_difference": 0.0633, "mean_absolute_difference_as_percent_of_the_mean_size": 1.6, "mean_absolute_difference_in_changes_between_members_as_percent_of_their_mean_size": 50.0}, "PBEsol against r²SCAN+rVV10": {"on_each_member's_sign": {"agree": 3, "disagree": 0}, "on_each_pair's_order": {"agree": 0, "disagree": 0, "too_close_to_tell": 3}, "mean_difference": -0.45, "mean_absolute_difference_as_percent_of_the_mean_size": 11.6, "mean_absolute_difference_in_changes_between_members_as_percent_of_their_mean_size": 100.0}, "LDA against r²SCAN+rVV10": {"on_each_member's_sign": {"agree": 3, "disagree": 0}, "on_each_pair's_order": {"agree": 0, "disagree": 0, "too_close_to_tell": 3}, "mean_difference": -0.497, "mean_absolute_difference_as_percent_of_the_mean_size": 12.8, "mean_absolute_difference_in_changes_between_members_as_percent_of_their_mean_size": 66.7}, "HSE06 against r²SCAN+rVV10": {"on_each_member's_sign": {"agree": 3, "disagree": 0}, "on_each_pair's_order": {"agree": 1, "disagree": 0, "too_close_to_tell": 2}, "mean_difference": 1.08, "mean_absolute_difference_as_percent_of_the_mean_size": 27.8, "mean_absolute_difference_in_changes_between_members_as_percent_of_their_mean_size": 16.7}}}, {"quantity": "the barrier to uniform reversal by the tetragonal structure, in meV per formula unit", "methods_and_checks": ["DFT, from structures that the learned potential PET-MAD proposed. Each semilocal functional has its own relaxations, and any other method is a single point on those of r²SCAN+rVV10. A film is a bulk cell, strained from its own composition's stress-free polar phase. A barrier is its top over the starting state, so it leaves out the larger climb from any lower structure on the way. Barriers have no measured values. The nearest checks against measurements follow, for r²SCAN+rVV10. The steepest slope of a uniform reversal's energy against its polarisation, on the route where it's least, against the coercive fields along c of (111) HfO2 films with Ce, Y or Zr: 7.7 times as large on 5 values (mark 50%). This missed our marks. Films switch by nuclei and moving walls."], "members": [{"member": "-2%", "r²SCAN+rVV10": 75.0, "r²SCAN": 71.8, "PBEsol": 65.8, "LDA": 63.7, "HSE06": 65.3}, {"member": "0%", "r²SCAN+rVV10": 68.7, "r²SCAN": 64.4, "PBEsol": 62.7, "LDA": 64.8, "HSE06": 60.6}, {"member": "2%", "r²SCAN+rVV10": 58.3, "r²SCAN": 46.9, "PBEsol": 49.8, "LDA": 61.2, "HSE06": 48.6}], "agreement": {"margin": 2.0, "all methods": {"on_each_member's_sign": {"agree": 3, "disagree": 0}, "on_each_pair's_order": {"agree": 2, "disagree": 0, "too_close_to_tell": 1}}, "r²SCAN against r²SCAN+rVV10": {"on_each_member's_sign": {"agree": 3, "disagree": 0}, "on_each_pair's_order": {"agree": 3, "disagree": 0}, "mean_difference": -6.3, "mean_absolute_difference_as_percent_of_the_mean_size": 9.4, "mean_absolute_difference_in_changes_between_members_as_percent_of_their_mean_size": 49.1}, "PBEsol against r²SCAN+rVV10": {"on_each_member's_sign": {"agree": 3, "disagree": 0}, "on_each_pair's_order": {"agree": 3, "disagree": 0}, "mean_difference": -7.9, "mean_absolute_difference_as_percent_of_the_mean_size": 11.7, "mean_absolute_difference_in_changes_between_members_as_percent_of_their_mean_size": 19.2}, "LDA against r²SCAN+rVV10": {"on_each_member's_sign": {"agree": 3, "disagree": 0}, "on_each_pair's_order": {"agree": 2, "disagree": 0, "too_close_to_tell": 1}, "mean_difference": -4.1, "mean_absolute_difference_as_percent_of_the_mean_size": 9.0, "mean_absolute_difference_in_changes_between_members_as_percent_of_their_mean_size": 85.0}, "HSE06 against r²SCAN+rVV10": {"on_each_member's_sign": {"agree": 3, "disagree": 0}, "on_each_pair's_order": {"agree": 3, "disagree": 0}, "mean_difference": -9.17, "mean_absolute_difference_as_percent_of_the_mean_size": 13.6, "mean_absolute_difference_in_changes_between_members_as_percent_of_their_mean_size": 9.6}}}, {"quantity": "the barrier to uniform reversal across the cation planes, in meV per formula unit", "methods_and_checks": ["DFT, from structures that the learned potential PET-MAD proposed. Each semilocal functional has its own relaxations, and any other method is a single point on those of r²SCAN+rVV10. A film is a bulk cell, strained from its own composition's stress-free polar phase. A barrier is its top over the starting state, so it leaves out the larger climb from any lower structure on the way. Barriers have no measured values. The nearest checks against measurements follow, for r²SCAN+rVV10. The steepest slope of a uniform reversal's energy against its polarisation, on the route where it's least, against the coercive fields along c of (111) HfO2 films with Ce, Y or Zr: 7.7 times as large on 5 values (mark 50%). This missed our marks. Films switch by nuclei and moving walls."], "members": [{"member": "-2%", "note": "Its own record lists a doubt. In LDA the band across the cation planes settled on another way than in r²SCAN+rVV10, so its top (141.0 meV per formula unit) isn't counted as this route's barrier.", "r²SCAN+rVV10": 143.6, "r²SCAN": 152.0, "PBEsol": 141.5, "HSE06": 161.3}, {"member": "0%", "r²SCAN+rVV10": 156.8, "r²SCAN": 168.5, "PBEsol": 156.9, "LDA": 154.6, "HSE06": 182.8}, {"member": "2%", "r²SCAN+rVV10": 161.8, "r²SCAN": 179.7, "PBEsol": 161.4, "LDA": 151.3, "HSE06": 194.4}], "agreement": {"margin": 2.0, "all methods": {"on_each_member's_sign": {"agree": 3, "disagree": 0}, "on_each_pair's_order": {"agree": 2, "disagree": 1}}, "r²SCAN against r²SCAN+rVV10": {"on_each_member's_sign": {"agree": 3, "disagree": 0}, "on_each_pair's_order": {"agree": 3, "disagree": 0}, "mean_difference": 12.7, "mean_absolute_difference_as_percent_of_the_mean_size": 8.2, "mean_absolute_difference_in_changes_between_members_as_percent_of_their_mean_size": 52.2}, "PBEsol against r²SCAN+rVV10": {"on_each_member's_sign": {"agree": 3, "disagree": 0}, "on_each_pair's_order": {"agree": 3, "disagree": 0}, "mean_difference": -0.8, "mean_absolute_difference_as_percent_of_the_mean_size": 0.6, "mean_absolute_difference_in_changes_between_members_as_percent_of_their_mean_size": 12.1}, "HSE06 against r²SCAN+rVV10": {"on_each_member's_sign": {"agree": 3, "disagree": 0}, "on_each_pair's_order": {"agree": 3, "disagree": 0}, "mean_difference": 25.4, "mean_absolute_difference_as_percent_of_the_mean_size": 16.5, "mean_absolute_difference_in_changes_between_members_as_percent_of_their_mean_size": 81.9}, "LDA against r²SCAN+rVV10": {"on_each_member's_sign": {"agree": 2, "disagree": 0}, "on_each_pair's_order": {"agree": 0, "disagree": 1}, "mean_difference": -6.35, "mean_absolute_difference_as_percent_of_the_mean_size": 4.0, "mean_absolute_difference_in_changes_between_members_as_percent_of_their_mean_size": 166.0}}}, {"quantity": "the barrier on the lowest free path found, in meV per formula unit", "methods_and_checks": ["DFT, from structures that the learned potential PET-MAD proposed. Each semilocal functional has its own relaxations, and any other method is a single point on those of r²SCAN+rVV10. A film is a bulk cell, strained from its own composition's stress-free polar phase. A barrier is its top over the starting state, so it leaves out the larger climb from any lower structure on the way. On a free path the rows of atoms needn't reverse in step, so its barrier depends on the cell's size. The main method is r²SCAN+rVV10. The other methods have only the saddle that is highest in the main one. Barriers have no measured values. The nearest checks against measurements follow, for r²SCAN+rVV10. The steepest slope of a uniform reversal's energy against its polarisation, on the route where it's least, against the coercive fields along c of (111) HfO2 films with Ce, Y or Zr: 7.7 times as large on 5 values (mark 50%). This missed our marks. Films switch by nuclei and moving walls."], "members": [{"member": "-2%", "r²SCAN+rVV10": 30.1, "r²SCAN": 29.1, "PBEsol": 27.7, "LDA": 30.6, "HSE06": 30.3}, {"member": "0%", "r²SCAN+rVV10": 38.7, "r²SCAN": 33.4, "PBEsol": 30.1, "LDA": 36.9, "HSE06": 32.8}, {"member": "2%", "note": "Not every route had a reversed state to search towards.", "r²SCAN+rVV10": 36.9, "r²SCAN": 35.8, "PBEsol": 32.9, "LDA": 33.9, "HSE06": 36.3}], "agreement": {"margin": 2.0, "all methods": {"on_each_member's_sign": {"agree": 3, "disagree": 0}, "on_each_pair's_order": {"agree": 2, "disagree": 1}}, "r²SCAN against r²SCAN+rVV10": {"on_each_member's_sign": {"agree": 3, "disagree": 0}, "on_each_pair's_order": {"agree": 2, "disagree": 0, "too_close_to_tell": 1}, "mean_difference": -2.47, "mean_absolute_difference_as_percent_of_the_mean_size": 7.0, "mean_absolute_difference_in_changes_between_members_as_percent_of_their_mean_size": 50.0}, "PBEsol against r²SCAN+rVV10": {"on_each_member's_sign": {"agree": 3, "disagree": 0}, "on_each_pair's_order": {"agree": 2, "disagree": 0, "too_close_to_tell": 1}, "mean_difference": -5.0, "mean_absolute_difference_as_percent_of_the_mean_size": 14.2, "mean_absolute_difference_in_changes_between_members_as_percent_of_their_mean_size": 72.1}, "LDA against r²SCAN+rVV10": {"on_each_member's_sign": {"agree": 3, "disagree": 0}, "on_each_pair's_order": {"agree": 2, "disagree": 0, "too_close_to_tell": 1}, "mean_difference": -1.43, "mean_absolute_difference_as_percent_of_the_mean_size": 5.0, "mean_absolute_difference_in_changes_between_members_as_percent_of_their_mean_size": 40.7}, "HSE06 against r²SCAN+rVV10": {"on_each_member's_sign": {"agree": 3, "disagree": 0}, "on_each_pair's_order": {"agree": 2, "disagree": 0, "too_close_to_tell": 1}, "mean_difference": -2.1, "mean_absolute_difference_as_percent_of_the_mean_size": 6.3, "mean_absolute_difference_in_changes_between_members_as_percent_of_their_mean_size": 70.9}}}, {"quantity": "the polarisation that reverses by the tetragonal structure, in μC/cm²", "methods_and_checks": ["DFT, from structures that the learned potential PET-MAD proposed. Each semilocal functional has its own relaxations, and any other method is a single point on those of r²SCAN+rVV10. A film is a bulk cell, strained from its own composition's stress-free polar phase. The nearest checks against measurements follow, for r²SCAN+rVV10. The polarisation by the tetragonal route, against spontaneous ones inferred from Y-doped HfO2 films: 12% off on 3 values (mark 20%). This met our marks. That polarisation, against √3 times the remanent one of (111) HfO2 films with Ce, Y or Zr: 2.1 times as large on 5 values (mark 20%); the changes are 46% off; 2 of 2 go the right way. This missed our marks. A remanent value counts only the part of a film that is polar and switches."], "members": [{"member": "-2%", "r²SCAN+rVV10": 53.8, "r²SCAN": 52.3, "PBEsol": 53.8, "LDA": 55.2}, {"member": "0%", "r²SCAN+rVV10": 48.4, "r²SCAN": 46.5, "PBEsol": 48.6, "LDA": 50.8}, {"member": "2%", "r²SCAN+rVV10": 41.4, "r²SCAN": 38.2, "PBEsol": 41.8, "LDA": 45.5}], "agreement": {"margin": 0.3, "all methods": {"on_each_member's_sign": {"agree": 3, "disagree": 0}, "on_each_pair's_order": {"agree": 3, "disagree": 0}}, "r²SCAN against r²SCAN+rVV10": {"on_each_member's_sign": {"agree": 3, "disagree": 0}, "on_each_pair's_order": {"agree": 3, "disagree": 0}, "mean_difference": -2.2, "mean_absolute_difference_as_percent_of_the_mean_size": 4.6, "mean_absolute_difference_in_changes_between_members_as_percent_of_their_mean_size": 13.7}, "PBEsol against r²SCAN+rVV10": {"on_each_member's_sign": {"agree": 3, "disagree": 0}, "on_each_pair's_order": {"agree": 3, "disagree": 0}, "mean_difference": 0.2, "mean_absolute_difference_as_percent_of_the_mean_size": 0.4, "mean_absolute_difference_in_changes_between_members_as_percent_of_their_mean_size": 3.2}, "LDA against r²SCAN+rVV10": {"on_each_member's_sign": {"agree": 3, "disagree": 0}, "on_each_pair's_order": {"agree": 3, "disagree": 0}, "mean_difference": 2.63, "mean_absolute_difference_as_percent_of_the_mean_size": 5.5, "mean_absolute_difference_in_changes_between_members_as_percent_of_their_mean_size": 21.8}}}, {"quantity": "the polarisation that reverses across the cation planes, in μC/cm²", "methods_and_checks": ["DFT, from structures that the learned potential PET-MAD proposed. Each semilocal functional has its own relaxations, and any other method is a single point on those of r²SCAN+rVV10. A film is a bulk cell, strained from its own composition's stress-free polar phase. The nearest checks against measurements follow, for r²SCAN+rVV10. The polarisation by the tetragonal route, against spontaneous ones inferred from Y-doped HfO2 films: 12% off on 3 values (mark 20%). This met our marks. That polarisation, against √3 times the remanent one of (111) HfO2 films with Ce, Y or Zr: 2.1 times as large on 5 values (mark 20%); the changes are 46% off; 2 of 2 go the right way. This missed our marks. A remanent value counts only the part of a film that is polar and switches."], "members": [{"member": "-2%", "r²SCAN+rVV10": 65.6, "r²SCAN": 66.6, "PBEsol": 66.0, "LDA": 66.4}, {"member": "0%", "r²SCAN+rVV10": 66.6, "r²SCAN": 68.1, "PBEsol": 66.8, "LDA": 66.4}, {"member": "2%", "r²SCAN+rVV10": 69.4, "r²SCAN": 72.2, "PBEsol": 69.4, "LDA": 67.5}], "agreement": {"margin": 0.3, "all methods": {"on_each_member's_sign": {"agree": 3, "disagree": 0}, "on_each_pair's_order": {"agree": 2, "disagree": 0, "too_close_to_tell": 1}}, "r²SCAN against r²SCAN+rVV10": {"on_each_member's_sign": {"agree": 3, "disagree": 0}, "on_each_pair's_order": {"agree": 3, "disagree": 0}, "mean_difference": 1.77, "mean_absolute_difference_as_percent_of_the_mean_size": 2.6, "mean_absolute_difference_in_changes_between_members_as_percent_of_their_mean_size": 47.4}, "PBEsol against r²SCAN+rVV10": {"on_each_member's_sign": {"agree": 3, "disagree": 0}, "on_each_pair's_order": {"agree": 3, "disagree": 0}, "mean_difference": 0.2, "mean_absolute_difference_as_percent_of_the_mean_size": 0.3, "mean_absolute_difference_in_changes_between_members_as_percent_of_their_mean_size": 10.5}, "LDA against r²SCAN+rVV10": {"on_each_member's_sign": {"agree": 3, "disagree": 0}, "on_each_pair's_order": {"agree": 2, "disagree": 0, "too_close_to_tell": 1}, "mean_difference": -0.433, "mean_absolute_difference_as_percent_of_the_mean_size": 1.4, "mean_absolute_difference_in_changes_between_members_as_percent_of_their_mean_size": 71.1}}}]}